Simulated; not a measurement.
{"material": "amorphous Si₇₃Zr₂₀Ca₇ oxynitride with 42% N", "nominal_atomic_percent": {"Ca": 2.7, "N": 25.82, "O": 35.65, "Si": 28.13, "Zr": 7.71}, "how_its_cells_were_made": "The learned potential PET-MAD-S 1.6 cooled 6 melts of about 101 atoms (starting temperature 3600 to 4200 K) at 78 to 93 K/ps, with its pressure corrected to DFT's, to 45% of their starting temperature, and then to 300 K in a few ps. VASP, in r²SCAN+rVV10 without spin, then relaxed each glass's atoms and volume at 0 K. Springs kept the hot anions from pairing. So fast a quench leaves more disorder than a real glass has, and the composition may really crystallise or unmix.", "cell": "Number 6 of 6. One cell's values scatter about the glass's.", "atoms_in_the_cell": {"Ca": 2, "N": 26, "O": 37, "Si": 29, "Zr": 8}, "structure": {"method": "A learned potential's quench, last relaxed in r²SCAN+rVV10 by our DFT code.", "cubic_cell_side_angstrom": 10.875, "positions_angstrom": {"Ca": [[1.8, 1.59, 5.4], [5.11, 5.72, 8.65]], "N": [[5.81, 0.56, 8.5], [5.74, 1.76, 4.85], [5.48, 10.1, 5.99], [7.09, 2.56, 7.0], [6.4, 3.79, 1.94], [4.28, 2.06, 2.36], [0.33, 3.77, 1.07], [9.75, 0.01, 8.87], [7.82, 10.65, 10.73], [8.06, 2.34, 9.26], [6.98, 0.67, 2.62], [3.48, 1.12, 7.06], [2.78, 5.71, 8.38], [2.8, 5.95, 5.65], [6.32, 8.22, 4.12], [8.56, 1.81, 4.73], [7.09, 6.15, 2.42], [3.02, 4.37, 1.99], [8.73, 6.64, 5.97], [7.17, 4.28, 4.7], [5.33, 10.34, 0.61], [3.51, 8.46, 4.33], [8.84, 4.94, 0.61], [0.3, 5.85, 2.46], [7.49, 8.83, 1.47], [10.44, 8.64, 7.26]], "O": [[3.29, 3.46, 4.53], [4.66, 10.51, 3.45], [9.96, 2.1, 7.3], [3.5, 8.63, 10.56], [5.09, 3.31, 8.59], [5.66, 1.96, 10.55], [1.34, 8.33, 2.24], [5.01, 5.48, 4.0], [1.11, 1.81, 8.92], [1.54, 9.52, 8.98], [0.87, 7.56, 4.68], [5.01, 4.23, 6.18], [0.78, 0.05, 6.93], [6.2, 8.21, 10.13], [0.35, 5.76, 6.89], [1.53, 2.36, 3.18], [1.91, 5.97, 0.21], [9.01, 4.51, 7.9], [3.03, 3.75, 10.2], [8.36, 10.22, 4.6], [5.83, 6.9, 6.98], [8.12, 9.63, 7.06], [1.73, 0.21, 1.27], [3.47, 0.39, 9.91], [0.58, 4.57, 9.34], [8.73, 8.42, 9.47], [9.72, 8.02, 3.42], [1.99, 3.62, 6.84], [9.28, 3.79, 3.0], [1.48, 10.67, 4.1], [6.03, 5.12, 10.71], [5.06, 7.83, 1.69], [9.74, 4.13, 5.53], [9.89, 1.72, 0.05], [9.74, 0.5, 2.54], [4.07, 9.49, 8.2], [2.19, 8.49, 6.64]], "Si": [[0.04, 0.98, 8.07], [1.54, 5.03, 1.49], [8.5, 0.63, 3.53], [8.82, 0.89, 10.0], [9.99, 4.72, 1.9], [5.4, 1.16, 3.31], [9.25, 9.36, 8.21], [4.98, 9.25, 4.58], [2.44, 7.63, 5.28], [6.55, 7.76, 2.48], [7.67, 8.88, 10.59], [2.08, 5.08, 9.74], [3.06, 9.72, 9.43], [5.11, 0.49, 10.15], [6.35, 4.81, 3.25], [7.17, 5.05, 1.01], [1.92, 5.27, 7.01], [3.93, 4.84, 5.08], [1.07, 9.32, 7.41], [8.61, 2.91, 7.69], [0.32, 7.45, 3.1], [5.0, 8.67, 0.32], [6.3, 2.24, 8.7], [8.72, 3.44, 4.47], [6.15, 3.15, 5.64], [9.7, 5.38, 6.57], [4.61, 10.77, 7.3], [6.93, 10.5, 1.32], [3.0, 3.01, 2.98]], "Zr": [[0.39, 1.47, 1.73], [9.96, 3.72, 10.2], [4.65, 3.52, 0.77], [2.5, 9.87, 2.8], [6.7, 6.57, 5.43], [9.45, 8.47, 5.36], [2.98, 2.57, 8.28], [7.22, 0.38, 6.06]]}}, "density": {"method": "The volume that VASP's r²SCAN+rVV10 gave after the learned potential's quench.", "known_error": "It was 4% from the measured density (root mean square) in 45 oxide glasses and dense films.", "g_per_cm3": 3.33}, "thermal_conductivity": {"method": "Calculated by the harmonic theory of Allen and Feldman, in r²SCAN+rVV10 without spin, by our plane-wave PAW DFT code. That relaxed the cell's atoms again at its volume, to 0.003 eV/Å, and found its force constants by perturbation theory, at 500 eV and Γ. They were interpolated to 4×4×4 wavevectors, with the long-ranged forces of the Born charges. A mode's diffusivity sums its couplings to the others by the heat flux, and we gave that sum's delta function a Gaussian's standard deviation of 1.5 meV, which is four spacings of the lower half of the modes. The modes have Bose–Einstein statistics, and the structure is frozen at every temperature. Anharmonicity, the long free paths of sound waves, any electrons' heat and a film's interfaces are left out.", "known_error": "It usually reads low, and it failed its check on films. For about 55 bulk oxide glasses at room temperature, it gave a median 0.8 of the measured value, and 0.65 to 1.1 for eight in ten. About a quarter of those were measured as diffusivities, which we multiplied by our own heat capacities. For 19 oxide and nitride films the median was 0.8 too, but that range was 0.5 to 1.6, and it predicted the changes between one laboratory's films no better than assuming none. In–Zn and In–Ga–Zn oxides read 0.45 to 0.75, and no oxide of Hf or Zr could be checked. Other temperatures are nearly unchecked, and the cold values can be much lower still, as Si₃N₄'s was at 100 K.", "at_300_k_w_per_m_k": 0.794, "along_x_y_and_z_at_300_k_w_per_m_k": [0.869, 0.699, 0.815], "by_temperature_w_per_m_k": {"100 K": 0.354, "150 K": 0.513, "200 K": 0.632, "250 K": 0.723, "300 K": 0.794, "400 K": 0.894, "500 K": 0.957, "600 K": 0.997}}, "dielectric_response": {"method": "Perturbation theory in r²SCAN+rVV10 by our DFT code, on a shifted 2×2×2 mesh, with the ions' part from the harmonic modes at Γ. One soft mode can dominate that part in a cell.", "known_error": "These weren't themselves checked against measurements. In 356 oxide cells both constants were a median 2% above those of a method in VASP, whose static constant erred by about 25% against measured oxides. That one was 1.6 to 1.8 times too high for five of nine films with much La or Zr, and only 0.4 to 0.6 of the four highest measured constants, those of Nb₂O₅, SrTa₂O₆, LaLuO₃ and a bismuth borate.", "electronic_dielectric_constant": 3.49, "static_dielectric_constant": 10.0, "mean_born_charges_e": {"Ca": 2.57, "N": -2.34, "O": -1.96, "Si": 3.22, "Zr": 4.32}}, "run_times": ["r²SCAN+rVV10 relaxation, perturbation theory with a field and Allen–Feldman sums in our DFT code (102 atoms): 394 s on 16 vCPUs (AMD EPYC)."]}